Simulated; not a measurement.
{"formula": "Ti2SbP", "space_group": "R3m", "property": "plasma frequency and Fermi velocity", "method": {"name": "r²SCAN", "program": "The DFT code and BoltzTraP2 26.3.1", "known_error": "In our tests on 28 metals, its plasma frequencies missed the measured ones by 13% in the median and were mostly too high, most of all in the magnets Fe and FeSn, at 1.7 and 2.6 times the measured."}, "notes": ["BoltzTraP2 interpolated the bands from 6228 irreducible k-points. The sums over the Fermi surface are at 300 K, without spin–orbit coupling. The plasma frequency is Drude's, unscreened. All electrons are taken to have one mean free path λ, which isn't calculated. Correlations that make electrons heavier are left out."], "caution": "Some of these results are doubtful; see the notes after them.", "structure": {"cell": {"a": 3.611, "c": 19.196}, "sites": [["Ti", "3a", 0, 0, 0], ["Ti", "3a", 0, 0, 0.1992], ["Sb", "3a", 0, 0, 0.4319], ["P", "3a", 0, 0, 0.6007]], "relaxed_in": "r²SCAN", "starting_structure": "a calculated one from the Alexandria database"}, "values": {"plasma_frequency_eV": 1.21, "rms_fermi_velocity_1e5_m_per_s": 2.55, "resistivity_times_mean_free_path_1e-16_ohm_m2": 91.3, "lowest_plasma_frequency_eV": 1.11, "highest_plasma_frequency_eV": 1.25, "resistivity_times_mean_free_path_along_best_axis_1e-16_ohm_m2": 83.4, "resistivity_times_mean_free_path_along_worst_axis_1e-16_ohm_m2": 113}, "ground_state": {"method": "r²SCAN", "program": "dft", "energy_above_hull_meV_per_atom": 70, "magnetic_order": "none"}, "notes_on_the_results": {"notes": ["The plasma frequency is 1.25 eV in the ab plane and 1.11 along c, with a root mean square of 1.21. On their own k-mesh, these sums have 0.15 states per eV and atom at the Fermi level.", "The resistivity times λ is 83.4 × 10⁻¹⁶ Ω m² in the ab plane and 113 along c, with a harmonic mean of 91.3.", "In this method it has few carriers, whose number rests on a slight overlap of the bands, so these figures are only rough.", "The remaining notes are on the crystal's structure and ground state.", "The crystal lies 70 meV per atom above another structure of this formula, one from the Materials Project in space group P6_3/mmc.", "The ground state's bands, in r²SCAN, touch or overlap only slightly, and that functional can close a real gap."]}, "run_times": {"this_property": ["r²SCAN single point with band energies, 6 runs (4 atoms, 722 k-points): from 19 s (bands at 132 k-points) to 35 s (bands at 320 k-points) on 4 vCPUs (Intel Xeon), summing to 2.7 min.", "r²SCAN single point with band energies, 4 runs (4 atoms, 722 k-points): from 11 s (bands at 826 k-points) to 30 s (bands at 3,114 k-points) on 16 vCPUs (Intel Xeon), summing to 72 s.", "BoltzTraP2, band interpolation and Boltzmann transport, 4 runs (4 atoms, 5 bands): from 5 s (132 irreducible k-points) to 27 s (2,128 irreducible k-points) on 4 vCPUs (Intel Xeon), summing to 43 s.", "BoltzTraP2, band interpolation and Boltzmann transport (4 atoms, 5 bands, 6,228 irreducible k-points): 2.2 min on 32 vCPUs (AMD EPYC).", "Together these used 1.7 vCPU-hours."]}}